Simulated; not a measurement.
{"series": "A free film of TiO2, 6 layers of cations thick, with 4 in each, at its crystal's own lattice, doped with 1 × (2 Dy for Ti and 1 O vacancy) in the cell", "what_changes": "the phase and its face", "about": "These values are gathered from the members' own records, and the series may have further members that aren't given here. A pair of members is compared in the methods that have both. The methods disagree on it if two put it in opposite orders, each by more than any stated margin, and it's otherwise too close to tell if one is within that margin. Signs are counted likewise. A percentage is null where the mean size is within the margin. Agreement between methods doesn't show that they're right.", "quantities": [{"quantity": "the segregation energy from the middle to the top layer, in eV for each atom of the first-named dopant", "methods_and_checks": ["Single points, in VASP unless another code is named, on r²SCAN+rVV10 structures that the learned potential PET-MAD searched, at 0 K with static nuclei. One-shot HSE06 is HSE06's energy and levels on r²SCAN+rVV10's orbitals, without self-consistency. Each member is in the lowest form that was found to keep its phase and its dopants' depth, and their sites in those needn't be alike. r²SCAN+rVV10's segregation energies, against 4 estimated from annealed surfaces (Y in ZrO2 and Al2O3, Ca in MgO and Mg in Al2O3): 143% off on average (our mark is 50%), and 3 are too large in size; 4 of 4 have the right sign. This missed our marks. Their trends across dopants, and the solution energies, are unchecked. A search with twice the effort, from another seed, found a lower form, by over 0.05 eV a cell, in 3 of 35 of the dopants' depths that keep their phase. The largest gain was 1.05 eV a cell, or 70% of their mean solution energy."], "members": [{"member": "anatase (I4₁/amd), (101)", "r²SCAN+rVV10": -0.37, "r²SCAN": -0.327, "PBEsol": -0.257, "LDA": -0.375, "one-shot HSE06": -0.347}, {"member": "rutile (P4₂/mnm), (110)", "note": "Its record lists doubts.", "r²SCAN+rVV10": -0.502, "r²SCAN": -0.406, "PBEsol": -0.313, "LDA": -0.472, "one-shot HSE06": -0.37}], "agreement": {"margin": 0.03, "all methods": {"on_each_member's_sign": {"agree": 2, "disagree": 0}, "on_each_pair's_order": {"agree": 0, "disagree": 0, "too_close_to_tell": 1}}, "r²SCAN against r²SCAN+rVV10": {"on_each_member's_sign": {"agree": 2, "disagree": 0}, "on_each_pair's_order": {"agree": 1, "disagree": 0}, "mean_difference": 0.0695, "mean_absolute_difference_as_percent_of_the_mean_size": 15.9, "mean_absolute_difference_in_changes_between_members_as_percent_of_their_mean_size": 40.2}, "PBEsol against r²SCAN+rVV10": {"on_each_member's_sign": {"agree": 2, "disagree": 0}, "on_each_pair's_order": {"agree": 1, "disagree": 0}, "mean_difference": 0.151, "mean_absolute_difference_as_percent_of_the_mean_size": 34.6, "mean_absolute_difference_in_changes_between_members_as_percent_of_their_mean_size": 57.6}, "LDA against r²SCAN+rVV10": {"on_each_member's_sign": {"agree": 2, "disagree": 0}, "on_each_pair's_order": {"agree": 1, "disagree": 0}, "mean_difference": 0.0125, "mean_absolute_difference_as_percent_of_the_mean_size": 4.0, "mean_absolute_difference_in_changes_between_members_as_percent_of_their_mean_size": 26.5}, "one-shot HSE06 against r²SCAN+rVV10": {"on_each_member's_sign": {"agree": 2, "disagree": 0}, "on_each_pair's_order": {"agree": 0, "disagree": 0, "too_close_to_tell": 1}, "mean_difference": 0.0775, "mean_absolute_difference_as_percent_of_the_mean_size": 17.8, "mean_absolute_difference_in_changes_between_members_as_percent_of_their_mean_size": 82.6}}}, {"quantity": "the segregation energy from the middle to the second layer, in eV for each atom of the first-named dopant", "methods_and_checks": ["Single points, in VASP unless another code is named, on r²SCAN+rVV10 structures that the learned potential PET-MAD searched, at 0 K with static nuclei. One-shot HSE06 is HSE06's energy and levels on r²SCAN+rVV10's orbitals, without self-consistency. Each member is in the lowest form that was found to keep its phase and its dopants' depth, and their sites in those needn't be alike. r²SCAN+rVV10's segregation energies, against 4 estimated from annealed surfaces (Y in ZrO2 and Al2O3, Ca in MgO and Mg in Al2O3): 143% off on average (our mark is 50%), and 3 are too large in size; 4 of 4 have the right sign. This missed our marks. Their trends across dopants, and the solution energies, are unchecked. A search with twice the effort, from another seed, found a lower form, by over 0.05 eV a cell, in 3 of 35 of the dopants' depths that keep their phase. The largest gain was 1.05 eV a cell, or 70% of their mean solution energy."], "members": [{"member": "anatase (I4₁/amd), (101)", "r²SCAN+rVV10": -0.207, "r²SCAN": -0.198, "PBEsol": -0.172, "LDA": -0.177, "one-shot HSE06": -0.201}, {"member": "rutile (P4₂/mnm), (110)", "note": "Its record lists doubts.", "r²SCAN+rVV10": -0.233, "r²SCAN": -0.237, "PBEsol": -0.222, "LDA": -0.219, "one-shot HSE06": -0.258}], "agreement": {"margin": 0.03, "all methods": {"on_each_member's_sign": {"agree": 2, "disagree": 0}, "on_each_pair's_order": {"agree": 0, "disagree": 0, "too_close_to_tell": 1}}, "r²SCAN against r²SCAN+rVV10": {"on_each_member's_sign": {"agree": 2, "disagree": 0}, "on_each_pair's_order": {"agree": 0, "disagree": 0, "too_close_to_tell": 1}, "mean_difference": 0.0025, "mean_absolute_difference_as_percent_of_the_mean_size": 3.0, "mean_absolute_difference_in_changes_between_members_as_percent_of_their_mean_size": null}, "PBEsol against r²SCAN+rVV10": {"on_each_member's_sign": {"agree": 2, "disagree": 0}, "on_each_pair's_order": {"agree": 0, "disagree": 0, "too_close_to_tell": 1}, "mean_difference": 0.023, "mean_absolute_difference_as_percent_of_the_mean_size": 10.5, "mean_absolute_difference_in_changes_between_members_as_percent_of_their_mean_size": null}, "LDA against r²SCAN+rVV10": {"on_each_member's_sign": {"agree": 2, "disagree": 0}, "on_each_pair's_order": {"agree": 0, "disagree": 0, "too_close_to_tell": 1}, "mean_difference": 0.022, "mean_absolute_difference_as_percent_of_the_mean_size": 10.0, "mean_absolute_difference_in_changes_between_members_as_percent_of_their_mean_size": null}, "one-shot HSE06 against r²SCAN+rVV10": {"on_each_member's_sign": {"agree": 2, "disagree": 0}, "on_each_pair's_order": {"agree": 0, "disagree": 0, "too_close_to_tell": 1}, "mean_difference": -0.0095, "mean_absolute_difference_as_percent_of_the_mean_size": 7.0, "mean_absolute_difference_in_changes_between_members_as_percent_of_their_mean_size": null}}}, {"quantity": "the segregation energy from the second to the top layer, in eV for each atom of the first-named dopant", "methods_and_checks": ["Single points, in VASP unless another code is named, on r²SCAN+rVV10 structures that the learned potential PET-MAD searched, at 0 K with static nuclei. One-shot HSE06 is HSE06's energy and levels on r²SCAN+rVV10's orbitals, without self-consistency. Each member is in the lowest form that was found to keep its phase and its dopants' depth, and their sites in those needn't be alike. r²SCAN+rVV10's segregation energies, against 4 estimated from annealed surfaces (Y in ZrO2 and Al2O3, Ca in MgO and Mg in Al2O3): 143% off on average (our mark is 50%), and 3 are too large in size; 4 of 4 have the right sign. This missed our marks. Their trends across dopants, and the solution energies, are unchecked. A search with twice the effort, from another seed, found a lower form, by over 0.05 eV a cell, in 3 of 35 of the dopants' depths that keep their phase. The largest gain was 1.05 eV a cell, or 70% of their mean solution energy."], "members": [{"member": "anatase (I4₁/amd), (101)", "r²SCAN+rVV10": -0.163, "r²SCAN": -0.129, "PBEsol": -0.085, "LDA": -0.198, "one-shot HSE06": -0.146}, {"member": "rutile (P4₂/mnm), (110)", "note": "Its record lists doubts.", "r²SCAN+rVV10": -0.269, "r²SCAN": -0.169, "PBEsol": -0.09, "LDA": -0.253, "one-shot HSE06": -0.112}], "agreement": {"margin": 0.03, "all methods": {"on_each_member's_sign": {"agree": 2, "disagree": 0}, "on_each_pair's_order": {"agree": 0, "disagree": 1}}, "r²SCAN against r²SCAN+rVV10": {"on_each_member's_sign": {"agree": 2, "disagree": 0}, "on_each_pair's_order": {"agree": 1, "disagree": 0}, "mean_difference": 0.067, "mean_absolute_difference_as_percent_of_the_mean_size": 31.0, "mean_absolute_difference_in_changes_between_members_as_percent_of_their_mean_size": 62.3}, "PBEsol against r²SCAN+rVV10": {"on_each_member's_sign": {"agree": 2, "disagree": 0}, "on_each_pair's_order": {"agree": 0, "disagree": 0, "too_close_to_tell": 1}, "mean_difference": 0.129, "mean_absolute_difference_as_percent_of_the_mean_size": 59.5, "mean_absolute_difference_in_changes_between_members_as_percent_of_their_mean_size": 95.3}, "LDA against r²SCAN+rVV10": {"on_each_member's_sign": {"agree": 2, "disagree": 0}, "on_each_pair's_order": {"agree": 1, "disagree": 0}, "mean_difference": -0.0095, "mean_absolute_difference_as_percent_of_the_mean_size": 11.8, "mean_absolute_difference_in_changes_between_members_as_percent_of_their_mean_size": 48.1}, "one-shot HSE06 against r²SCAN+rVV10": {"on_each_member's_sign": {"agree": 2, "disagree": 0}, "on_each_pair's_order": {"agree": 0, "disagree": 1}, "mean_difference": 0.087, "mean_absolute_difference_as_percent_of_the_mean_size": 40.3, "mean_absolute_difference_in_changes_between_members_as_percent_of_their_mean_size": 132.1}}}, {"quantity": "the solution energy in the middle, against the dopants' and the host's own compounds, in eV for each atom of the first-named dopant", "methods_and_checks": ["Single points, in VASP unless another code is named, on r²SCAN+rVV10 structures that the learned potential PET-MAD searched, at 0 K with static nuclei. One-shot HSE06 is HSE06's energy and levels on r²SCAN+rVV10's orbitals, without self-consistency. Each member is in the lowest form that was found to keep its phase and its dopants' depth, and their sites in those needn't be alike. r²SCAN+rVV10's segregation energies, against 4 estimated from annealed surfaces (Y in ZrO2 and Al2O3, Ca in MgO and Mg in Al2O3): 143% off on average (our mark is 50%), and 3 are too large in size; 4 of 4 have the right sign. This missed our marks. Their trends across dopants, and the solution energies, are unchecked. A search with twice the effort, from another seed, found a lower form, by over 0.05 eV a cell, in 3 of 35 of the dopants' depths that keep their phase. The largest gain was 1.05 eV a cell, or 70% of their mean solution energy."], "members": [{"member": "anatase (I4₁/amd), (101)", "r²SCAN+rVV10": 1.023, "r²SCAN": 1.01, "PBEsol": 1.001, "LDA": 1.135, "one-shot HSE06": 1.102}, {"member": "rutile (P4₂/mnm), (110)", "note": "Its record lists doubts.", "r²SCAN+rVV10": 0.88, "r²SCAN": 0.786, "PBEsol": 0.655, "LDA": 0.772, "one-shot HSE06": 0.698}], "agreement": {"margin": 0.03, "all methods": {"on_each_member's_sign": {"agree": 2, "disagree": 0}, "on_each_pair's_order": {"agree": 1, "disagree": 0}}, "r²SCAN against r²SCAN+rVV10": {"on_each_member's_sign": {"agree": 2, "disagree": 0}, "on_each_pair's_order": {"agree": 1, "disagree": 0}, "mean_difference": -0.0535, "mean_absolute_difference_as_percent_of_the_mean_size": 5.6, "mean_absolute_difference_in_changes_between_members_as_percent_of_their_mean_size": 56.6}, "PBEsol against r²SCAN+rVV10": {"on_each_member's_sign": {"agree": 2, "disagree": 0}, "on_each_pair's_order": {"agree": 1, "disagree": 0}, "mean_difference": -0.123, "mean_absolute_difference_as_percent_of_the_mean_size": 13.0, "mean_absolute_difference_in_changes_between_members_as_percent_of_their_mean_size": 142.0}, "LDA against r²SCAN+rVV10": {"on_each_member's_sign": {"agree": 2, "disagree": 0}, "on_each_pair's_order": {"agree": 1, "disagree": 0}, "mean_difference": 0.002, "mean_absolute_difference_as_percent_of_the_mean_size": 11.6, "mean_absolute_difference_in_changes_between_members_as_percent_of_their_mean_size": 153.8}, "one-shot HSE06 against r²SCAN+rVV10": {"on_each_member's_sign": {"agree": 2, "disagree": 0}, "on_each_pair's_order": {"agree": 1, "disagree": 0}, "mean_difference": -0.0515, "mean_absolute_difference_as_percent_of_the_mean_size": 13.7, "mean_absolute_difference_in_changes_between_members_as_percent_of_their_mean_size": 182.5}}}, {"quantity": "the solution energy in the top layer, against the dopants' and the host's own compounds, in eV for each atom of the first-named dopant", "methods_and_checks": ["Single points, in VASP unless another code is named, on r²SCAN+rVV10 structures that the learned potential PET-MAD searched, at 0 K with static nuclei. One-shot HSE06 is HSE06's energy and levels on r²SCAN+rVV10's orbitals, without self-consistency. Each member is in the lowest form that was found to keep its phase and its dopants' depth, and their sites in those needn't be alike. r²SCAN+rVV10's segregation energies, against 4 estimated from annealed surfaces (Y in ZrO2 and Al2O3, Ca in MgO and Mg in Al2O3): 143% off on average (our mark is 50%), and 3 are too large in size; 4 of 4 have the right sign. This missed our marks. Their trends across dopants, and the solution energies, are unchecked. A search with twice the effort, from another seed, found a lower form, by over 0.05 eV a cell, in 3 of 35 of the dopants' depths that keep their phase. The largest gain was 1.05 eV a cell, or 70% of their mean solution energy."], "members": [{"member": "anatase (I4₁/amd), (101)", "r²SCAN+rVV10": 0.653, "r²SCAN": 0.683, "PBEsol": 0.744, "LDA": 0.76, "one-shot HSE06": 0.755}, {"member": "rutile (P4₂/mnm), (110)", "note": "Its record lists doubts.", "r²SCAN+rVV10": 0.378, "r²SCAN": 0.38, "PBEsol": 0.342, "LDA": 0.3, "one-shot HSE06": 0.328}], "agreement": {"margin": 0.03, "all methods": {"on_each_member's_sign": {"agree": 2, "disagree": 0}, "on_each_pair's_order": {"agree": 1, "disagree": 0}}, "r²SCAN against r²SCAN+rVV10": {"on_each_member's_sign": {"agree": 2, "disagree": 0}, "on_each_pair's_order": {"agree": 1, "disagree": 0}, "mean_difference": 0.016, "mean_absolute_difference_as_percent_of_the_mean_size": 3.1, "mean_absolute_difference_in_changes_between_members_as_percent_of_their_mean_size": 10.2}, "PBEsol against r²SCAN+rVV10": {"on_each_member's_sign": {"agree": 2, "disagree": 0}, "on_each_pair's_order": {"agree": 1, "disagree": 0}, "mean_difference": 0.0275, "mean_absolute_difference_as_percent_of_the_mean_size": 12.3, "mean_absolute_difference_in_changes_between_members_as_percent_of_their_mean_size": 46.2}, "LDA against r²SCAN+rVV10": {"on_each_member's_sign": {"agree": 2, "disagree": 0}, "on_each_pair's_order": {"agree": 1, "disagree": 0}, "mean_difference": 0.0145, "mean_absolute_difference_as_percent_of_the_mean_size": 17.9, "mean_absolute_difference_in_changes_between_members_as_percent_of_their_mean_size": 67.3}, "one-shot HSE06 against r²SCAN+rVV10": {"on_each_member's_sign": {"agree": 2, "disagree": 0}, "on_each_pair's_order": {"agree": 1, "disagree": 0}, "mean_difference": 0.026, "mean_absolute_difference_as_percent_of_the_mean_size": 14.7, "mean_absolute_difference_in_changes_between_members_as_percent_of_their_mean_size": 55.3}}}, {"quantity": "the change in the top's vacuum level over the bottom's, with the dopants in the top layer, in eV", "methods_and_checks": ["Single points, in VASP unless another code is named, on r²SCAN+rVV10 structures that the learned potential PET-MAD searched, at 0 K with static nuclei. One-shot HSE06 is HSE06's energy and levels on r²SCAN+rVV10's orbitals, without self-consistency. Each member is in the lowest form that was found to keep its phase and its dopants' depth, and their sites in those needn't be alike. It hasn't been checked against measurements. A search with twice the effort, from another seed, found a lower form, by over 0.05 eV a cell, in 3 of 35 of the dopants' depths that keep their phase. The largest gain was 1.05 eV a cell, or 70% of their mean solution energy. A doped film often has several nearly tied forms, and which is lowest can change the vacuum's step by 1 eV, or as much as its whole size."], "members": [{"member": "anatase (I4₁/amd), (101)", "r²SCAN+rVV10": -1.22, "r²SCAN": -1.23, "PBEsol": -1.19, "LDA": -1.18}, {"member": "rutile (P4₂/mnm), (110)", "note": "Its record lists doubts.", "r²SCAN+rVV10": -0.5, "r²SCAN": -0.51, "PBEsol": -0.49, "LDA": -0.49}], "agreement": {"margin": 0.05, "all methods": {"on_each_member's_sign": {"agree": 2, "disagree": 0}, "on_each_pair's_order": {"agree": 1, "disagree": 0}}, "r²SCAN against r²SCAN+rVV10": {"on_each_member's_sign": {"agree": 2, "disagree": 0}, "on_each_pair's_order": {"agree": 1, "disagree": 0}, "mean_difference": -0.01, "mean_absolute_difference_as_percent_of_the_mean_size": 1.2, "mean_absolute_difference_in_changes_between_members_as_percent_of_their_mean_size": 0.0}, "PBEsol against r²SCAN+rVV10": {"on_each_member's_sign": {"agree": 2, "disagree": 0}, "on_each_pair's_order": {"agree": 1, "disagree": 0}, "mean_difference": 0.02, "mean_absolute_difference_as_percent_of_the_mean_size": 2.3, "mean_absolute_difference_in_changes_between_members_as_percent_of_their_mean_size": 2.8}, "LDA against r²SCAN+rVV10": {"on_each_member's_sign": {"agree": 2, "disagree": 0}, "on_each_pair's_order": {"agree": 1, "disagree": 0}, "mean_difference": 0.025, "mean_absolute_difference_as_percent_of_the_mean_size": 2.9, "mean_absolute_difference_in_changes_between_members_as_percent_of_their_mean_size": 4.2}}}]}